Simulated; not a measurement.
{"formula": "Zn2TeS", "space_group": "Cm", "property": "point defect", "of": {"defect": "S on Te's site", "site": ["Te", "2a", 0.6692, 0, 0.5256]}, "method": {"name": "HSE06 supercell at one k-point, with the atoms held where r²SCAN left them after a search in PBEsol, and corrected for its size", "program": "VASP 6.6.1, with our DFT code for the band gap and the permittivities, and pydefect 0.10.1 for the correction"}, "notes": ["An electron that might trap itself beside it wasn't sought. Only the nearest neighbours are listed, so longer bonds may be left out.", "The remaining notes are on the crystal's structure and ground state.", "The gap in r²SCAN is typically 20 to 30% too narrow, by our tests."], "values": {"host_band_gap_eV": 2.1, "stable_charges": [0], "transition_levels": []}, "structure": {"cell": {"a": 13.464, "b": 4.078, "c": 7.037, "beta": 100.39}, "sites": [["Zn", "2a", 0, 0, 0], ["Zn", "2a", 0.2278, 0, 0.748], ["Zn", "2a", 0.4718, 0, 0.4433], ["Zn", "2a", 0.7437, 0, 0.2031], ["Te", "2a", 0.4256, 0, 0.7915], ["Te", "2a", 0.6692, 0, 0.5256], ["S", "2a", 0.1784, 0, 0.0482], ["S", "2a", 0.921, 0, 0.275]], "relaxed_in": "r²SCAN", "starting_structure": "a calculated one from the Alexandria database"}, "ground_state": {"method": "r²SCAN", "program": "our DFT code", "energy_above_hull_meV_per_atom": 50, "magnetic_order": "none"}, "notes_on_the_results": {"notes": ["Charges from +2 to −2 were calculated, in a supercell of 48 atoms whose images lie 10.7 Å apart. There, at one mean-value k-point, away from Γ, VASP relaxed 18 defect structures with PBEsol, and then, with r²SCAN, the best at each charge that the defect held. A relaxation stops, often at its first step in the second functional, once it is predicted to gain under 4 meV more in the first or 8 meV in the second, and that gain is counted. One that runs out of steps may have up to 50 meV left. The size correction (after Kumagai and Oba) uses a static permittivity of 9.8 to 10.2 by axis. Of two sites it is on the one that is lowest at a charge of 0, by 0.01 eV in PBEsol. Its other charges were started only there, and on another site its levels may differ.", "VASP then ran HSE06 on one of the defect's structures and on the perfect cell, with the atoms held. Those are the states that were stable in r²SCAN or might become so, and the hybrid hasn't tested any other charge. The valence-band top is the perfect cell's highest level, moved by r²SCAN's step from its k-point to the true top, and the gap of 2.1 eV is HSE06's by our DFT code. These values leave out spin–orbit coupling, which narrows the ground state's gap by 0.10 eV.", "The defect is neutral at every Fermi level, with no level found in the gap. No positive state was found to be stable in the gap. No negative state was found to be stable in the gap.", "Counting from the valence-band top, the study from r²SCAN's energies, in the same gap, has no level in the gap.", "At a charge of 0, it has 4 Zn at 2.37 to 2.43 Å, where Te had 4 Zn at 2.60 to 2.64 Å."], "on_the_method": {"known_error": "This sort of defect wasn't checked systematically, but donors' levels deeper than 0.1 eV were 0.3 eV from measured ones on average, and anion vacancies' 0.5 eV."}}, "run_times": {"this_property": ["Our DFT code, r²SCAN single point (8 atoms, 60 k-points): 5 s on 4 vCPUs (Intel Xeon 6975P-C).", "Our DFT code, HSE06 single point with band energies (8 atoms, 64 k-points, bands at 1 k-point): 79 s on 16 vCPUs (AMD EPYC).", "Our DFT code, r²SCAN single point with band energies (8 atoms, 96 k-points, bands at 4 k-points): 18 s on 4 vCPUs (Intel Xeon Platinum 8488C).", "Our DFT code, r²SCAN DFPT Γ-point phonons, permittivity and Born charges with their ground state (8 atoms, 80 k-points, 640-point k-mesh for the density and further k-points of its own for the field's response): 95 s on 16 vCPUs (AMD EPYC).", "pydefect, finite-size charge corrections, 14 runs: 2 to 3 s each on 4 vCPUs (AMD EPYC), summing to 33 s.", "Its runs, timed or not, include those on the perfect crystal, and the semilocal search for the defect's structures."]}}